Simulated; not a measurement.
{"formula": "K3Y3ZrSe8", "space_group": "R-3m", "property": "spin–orbit splittings at the band edges", "method": {"name": "r²SCAN with spin–orbit coupling", "program": "dft", "known_error": "In our tests on 11 semiconductors with no atom heavier than tellurium, r²SCAN's split-off energies were typically 5% under the measured ones (in Carrier and Wei, arXiv:cond-mat/0403409), while its gaps are usually too narrow, and its spin splittings have had only one test against measurement (Sakano et al., arXiv:1205.3005)."}, "notes": ["The bands, and so the gap, were made self-consistent with spin–orbit coupling, with no atom moved.", "The crystal has an inversion, which with time reversal keeps every level twofold, so no band's spins are split.", "The remaining notes are on the crystal's structure and ground state.", "The gap in r²SCAN+rVV10 is typically 20 to 30% too narrow, by our tests."], "caution": "Some of these results are doubtful; see the notes after them.", "values": {"r²SCAN_gap_without_the_coupling_eV": 1.77, "r²SCAN_gap_with_the_coupling_eV": 1.63, "valence_top_at": "Γ", "conduction_bottom_at": "Γ", "valence_spin_splitting_meV": 0, "valence_spin_splitting_coefficient_α_eV_Å": 0, "conduction_spin_splitting_meV": 0, "conduction_spin_splitting_coefficient_α_eV_Å": 0}, "structure": {"cell": {"a": 8.178, "c": 23.027}, "sites": [["K", "9d", 0.5, 0, 0.5], ["Y", "9e", 0.5, 0, 0], ["Zr", "3a", 0, 0, 0], ["Se", "6c", 0, 0, 0.264], ["Se", "18h", 0.1595, 0.8405, 0.0668]], "relaxed_in": "r²SCAN+rVV10", "starting_structure": "a calculated one from the Alexandria database"}, "ground_state": {"method": "r²SCAN+rVV10", "program": "dft", "energy_above_hull_meV_per_atom": 10, "magnetic_order": "none"}, "notes_on_the_results": {"notes": ["Without the coupling, the valence edge at Γ has three levels within 437 meV. With it, the second pair of levels there lies 196 meV lower than the first, and the third 667 meV lower. The closest fit to one threefold level has a split-off energy of 403 meV. That doesn't count as a value, since levels so far apart may be unrelated, and fit by chance.", "Without the coupling, the conduction edge at Γ has three levels within 160 meV. With it, the second pair of levels there lies 151 meV higher than the first, and the third 175 meV higher. The closest fit to one threefold level has a split-off energy of 40 meV. That doesn't count as a value, since unrelated levels can fit so small an energy by chance."]}, "run_times": {"this_property": ["r²SCAN single point, 2 runs (15 atoms): 15 s (25 k-points) and 21 s (108 k-points) on 4 vCPUs (Intel Xeon).", "r²SCAN single point with band energies (15 atoms, 25 k-points, bands at 35 k-points): 10 s on 16 vCPUs (Intel Xeon).", "r²SCAN single point with band energies (15 atoms, 25 k-points, bands at 3 k-points): 17 s on 4 vCPUs (Intel Xeon).", "r²SCAN+SOC single point with band energies (15 atoms, 25 k-points, with a search for the band edges over many further k-points): 9 s on 16 vCPUs (AMD EPYC).", "Together these used 8.6 vCPU-minutes."]}}